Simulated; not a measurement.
{"formula": "CdCoTeO6", "space_group": "P-31c", "property": "orbital make-up of the electronic states", "method": {"name": "r²SCAN+U (U = 2.3 eV on Co), with Löwdin's projections of the states", "program": "our DFT code", "known_error": "In our tests on eleven compounds of Cr to Ni, VASP's U, which acts on other orbitals than our DFT code's, gave the d states 1 to 9 points more of the valence edge, in one made the lowest empty state another band's, and moved the d states' centre up by up to 0.4 eV and the anion's p down by up to 0.6 in the five where those were compared, while another choice of orbitals often changes a share by 10 to 60% of itself."}, "notes": ["Our DFT code projects the states on free atoms' orbitals, made orthogonal by Löwdin's method, and our own script averages over energy, so counts and shares are approximate.", "A shell's centre is the mean energy of the middle 80% of its filled states, over all its element's atoms, and its marks are the means around their 10% and 90% points. Its count includes its share of the bonds, so a formally empty shell has one too.", "What a shell has below the lowest energy that is counted, as in the 2s bands of N, O and F, is left out, so its count can be short.", "In our tests against measurement (in arXiv:1505.05245 and arXiv:2007.11150), r²SCAN put the d states of Zn and Cd 1.6 to 3.2 eV too high.", "Energies are from the valence-band top, and states are counted down to −12 eV, or −17 for Cd 4d and Te 5s. A shell may have gaps between its marks, so its centre is a mean and needn't be a level. Weight in a distant band can pull a mark far out, and the centre too.", "The U lowers the filled states of the shell that it acts on and raises the empty ones, so these figures depend on its size.", "The shares of the highest filled and the lowest empty state are means over any states that are degenerate with them. Those within 0.3 eV can differ, since a flatter band nearby can outweigh that state.", "The rest of the states lies in shells that aren't named, such as most elements' outer s, or in no orbital, as between the atoms. Most metals' empty p shells aren't projected on, so their neighbours' counts and shares take in part of that weight.", "These states are calculated without spin–orbit coupling, which would split Te 5p.", "The remaining notes are on the crystal's structure and ground state.", "In our tests on oxides, the gap in r²SCAN with a U missed measured ones by 0.5 eV on average, and was about as often too wide as too narrow.", "r²SCAN+U can choose the wrong magnetic order, or give one to a crystal that really has none."], "caution": "The crystal's structure or ground state is in some doubt; see the notes after the results.", "values": {"filled_shells": {"Cd 4d": {"electrons_per_atom": 9.9, "centre_eV": -5.92, "lower_mark_eV": -6.7, "upper_mark_eV": -4.0}, "Co 3d": {"electrons_per_atom": 6.9, "centre_eV": -3.51, "lower_mark_eV": -5.8, "upper_mark_eV": -0.8}, "Te 5s": {"electrons_per_atom": 0.7, "centre_eV": -9.43, "lower_mark_eV": -9.7, "upper_mark_eV": -6.7}, "Te 5p": {"electrons_per_atom": 1.2, "centre_eV": -5.29, "lower_mark_eV": -6.7, "upper_mark_eV": -2.5}, "O 2p": {"electrons_per_atom": 5.0, "centre_eV": -2.67, "lower_mark_eV": -6.1, "upper_mark_eV": -0.5}}, "shares_within_0.3_eV_of_the_valence_band_top_percent": {"O 2p": 74, "Co 3d": 22, "Cd 4d": 2, "Te 5p": 1, "the rest": 1}, "shares_within_0.3_eV_of_the_conduction_band_bottom_percent": {"Co 3d": 79, "O 2p": 18, "Te 5s": 1, "the rest": 1}, "shares_of_the_highest_filled_state_percent": {"O 2p": 70, "Co 3d": 25, "Cd 4d": 3, "Te 5p": 1, "the rest": 1}, "shares_of_the_lowest_empty_state_percent": {"Co 3d": 80, "O 2p": 15, "Te 5s": 3, "the rest": 2}}, "structure": {"cell": {"a": 5.011, "c": 9.707}, "sites": [["Cd", "2b", 0, 0, 0], ["Co", "2c", "1/3", "2/3", 0.25], ["Te", "2d", "2/3", "1/3", 0.25], ["O", "12i", 0.008, 0.37, 0.143]], "relaxed_in": "r²SCAN+U (U = 2.3 eV on Co)", "starting_structure": "a calculated one from the Alexandria database"}, "ground_state": {"method": "r²SCAN+U", "program": "our DFT code", "energy_above_hull_meV_per_atom": 15, "magnetic_order": "antiferromagnetic"}, "notes_on_the_results": {"notes": ["The remaining notes are on the crystal's structure and ground state.", "The electrons with a U may settle in several states, and this is the lowest that a search found in this cell."]}, "run_times": {"this_property": ["Our DFT code, r²SCAN+U single point with density of states (36 atoms, 45 k-points, 462-point k-mesh for the density of states, spin-polarised): 4.6 min on 16 vCPUs (Intel Xeon)."]}}